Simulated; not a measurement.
{"formula": "PdP3O9", "space_group": "P-1", "property": "infrared spectrum", "method": {"name": "r²SCAN, from the harmonic vibrations at Γ and the Born charges, with those charges from Berry phases, and with the electronic permittivity in HSE06", "program": "dft", "known_error": "In our tests of r²SCAN on 200 measured infrared and Raman lines of 41 crystals, half of the frequencies were within 1.6% and nine in ten within 7%, soft ones worst, but no intensity was compared with a measurement; none of those tests was on a magnet."}, "notes": ["In our tests HSE06's electronic permittivity was 5% below the measured one in MnO, and 7 to 25% below PBEsol+U's in four oxides.", "By symmetry, the optical modes are 36Ag, seen in Raman spectra alone; and 39Au, seen in infrared spectra alone.", "Only a few kinds of bond are examined in naming a mode's motion, so it may also stretch others.", "The lines are at their harmonic, transverse frequencies. Stability away from Γ wasn't calculated. Intensities are areas, averaged over directions and for a mole of the formula as it's written. A relative one has the largest as 100, and is null where symmetry forbids the line. Only the main shares of the kinetic energy are given.", "The remaining notes are on the crystal's structure and ground state.", "r²SCAN can choose the wrong magnetic order, or give one to a crystal that really has none."], "caution": "Some of these results are doubtful; see the notes after them.", "structure": {"cell": {"a": 5.101, "b": 6.981, "c": 10.373, "alpha": 100.08, "beta": 92.05, "gamma": 91.64}, "sites": [["Pd", "1a", 0, 0, 0], ["Pd", "1g", 0, 0.5, 0.5], ["P", "2i", 0.2518, 0.3091, 0.2321], ["P", "2i", 0.4563, 0.0499, 0.8212], ["P", "2i", 0.4811, 0.33, 0.637], ["O", "2i", 0.1022, 0.2686, 0.1024], ["O", "2i", 0.1035, 0.2916, 0.3525], ["O", "2i", 0.1659, 0.0711, 0.842], ["O", "2i", 0.1902, 0.3652, 0.6297], ["O", "2i", 0.3566, 0.865, 0.0696], ["O", "2i", 0.365, 0.6779, 0.4821], ["O", "2i", 0.3872, 0.5176, 0.2419], ["O", "2i", 0.4895, 0.8672, 0.3092], ["O", "2i", 0.4984, 0.1746, 0.2295]], "relaxed_in": "r²SCAN", "starting_structure": "a guess, made by putting other elements into another crystal's structure, and relaxing or resizing it with learned potentials"}, "values": {"infrared_active_lines": 39, "strongest_line_cm-1": 924, "its_intensity_km_per_mol": 1987, "total_intensity_km_per_mol": 12670, "highest_polar_longitudinal_frequency_cm-1": 1283, "lines": [{"frequency_cm-1": 71, "symmetry": "Ag", "relative_intensity": null, "raman_active": true, "kinetic_energy": "O 62%, P 38%"}, {"frequency_cm-1": 100, "symmetry": "Au", "relative_intensity": 0, "raman_active": false, "kinetic_energy": "O 44%, Pd 39%, P 17%"}, {"frequency_cm-1": 113, "symmetry": "Ag", "relative_intensity": null, "raman_active": true, "kinetic_energy": "O 79%, P 21%"}, {"frequency_cm-1": 119, "symmetry": "Ag", "relative_intensity": null, "raman_active": true, "kinetic_energy": "O 78%, P 22%"}, {"frequency_cm-1": 122, "symmetry": "Au", "relative_intensity": 0, "raman_active": false, "kinetic_energy": "O 55%, Pd 36%"}, {"frequency_cm-1": 127, "symmetry": "Au", "relative_intensity": 0, "raman_active": false, "kinetic_energy": "Pd 46%, O 43%"}, {"frequency_cm-1": 136, "symmetry": "Ag", "relative_intensity": null, "raman_active": true, "kinetic_energy": "O 69%, P 31%"}, {"frequency_cm-1": 153, "symmetry": "Ag", "relative_intensity": null, "raman_active": true, "kinetic_energy": "O 77%, P 23%"}, {"frequency_cm-1": 162, "symmetry": "Au", "relative_intensity": 0, "raman_active": false, "kinetic_energy": "O 84%"}, {"frequency_cm-1": 170, "symmetry": "Au", "relative_intensity": 0, "raman_active": false, "kinetic_energy": "O 64%, Pd 27%"}, {"frequency_cm-1": 173, "symmetry": "Ag", "relative_intensity": null, "raman_active": true, "kinetic_energy": "O 77%, P 23%"}, {"frequency_cm-1": 174, "symmetry": "Au", "relative_intensity": 0, "raman_active": false, "kinetic_energy": "O 70%, Pd 19%"}, {"frequency_cm-1": 183, "symmetry": "Au", "relative_intensity": 0, "raman_active": false, "kinetic_energy": "O 58%, Pd 32%"}, {"frequency_cm-1": 193, "symmetry": "Au", "relative_intensity": 0, "raman_active": false, "kinetic_energy": "O 53%, Pd 33%"}, {"frequency_cm-1": 196, "symmetry": "Ag", "relative_intensity": null, "raman_active": true, "kinetic_energy": "O 77%, P 23%"}, {"frequency_cm-1": 219, "symmetry": "Ag", "relative_intensity": null, "raman_active": true, "kinetic_energy": "O 83%, P 17%"}, {"frequency_cm-1": 226, "symmetry": "Au", "relative_intensity": 1, "raman_active": false, "kinetic_energy": "O 46%, Pd 45%"}, {"frequency_cm-1": 245, "symmetry": "Ag", "relative_intensity": null, "raman_active": true, "kinetic_energy": "O 85%"}, {"frequency_cm-1": 246, "symmetry": "Au", "relative_intensity": 0, "raman_active": false, "kinetic_energy": "O 54%, Pd 29%, P 17%"}, {"frequency_cm-1": 260, "symmetry": "Ag", "relative_intensity": null, "raman_active": true, "kinetic_energy": "O 97%"}, {"frequency_cm-1": 269, "symmetry": "Au", "relative_intensity": 5, "raman_active": false, "kinetic_energy": "O 61%, Pd 31%"}, {"frequency_cm-1": 281, "symmetry": "Au", "relative_intensity": 5, "raman_active": false, "kinetic_energy": "O 52%, Pd 32%, P 16%"}, {"frequency_cm-1": 286, "symmetry": "Au", "relative_intensity": 5, "raman_active": false, "kinetic_energy": "O 60%, Pd 28%"}, {"frequency_cm-1": 291, "symmetry": "Ag", "relative_intensity": null, "raman_active": true, "kinetic_energy": "O 87%"}, {"frequency_cm-1": 316, "symmetry": "Ag", "relative_intensity": null, "raman_active": true, "kinetic_energy": "O 89%"}, {"frequency_cm-1": 326, "symmetry": "Au", "relative_intensity": 1, "raman_active": false, "kinetic_energy": "O 80%"}, {"frequency_cm-1": 326, "symmetry": "Ag", "relative_intensity": null, "raman_active": true, "kinetic_energy": "O 79%, P 21%"}, {"frequency_cm-1": 344, "symmetry": "Au", "relative_intensity": 2, "raman_active": false, "kinetic_energy": "O 71%, P 17%"}, {"frequency_cm-1": 365, "symmetry": "Ag", "relative_intensity": null, "raman_active": true, "kinetic_energy": "O 93%"}, {"frequency_cm-1": 372, "symmetry": "Au", "relative_intensity": 5, "raman_active": false, "kinetic_energy": "O 68%, P 20%"}, {"frequency_cm-1": 377, "symmetry": "Au", "relative_intensity": 0, "raman_active": false, "kinetic_energy": "O 85%"}, {"frequency_cm-1": 392, "symmetry": "Ag", "relative_intensity": null, "raman_active": true, "kinetic_energy": "O 90%"}, {"frequency_cm-1": 400, "symmetry": "Au", "relative_intensity": 0, "raman_active": false, "kinetic_energy": "O 76%, P 19%"}, {"frequency_cm-1": 416, "symmetry": "Ag", "relative_intensity": null, "raman_active": true, "kinetic_energy": "O 84%, P 16%"}, {"frequency_cm-1": 426, "symmetry": "Au", "relative_intensity": 5, "raman_active": false, "kinetic_energy": "O 82%"}, {"frequency_cm-1": 456, "symmetry": "Ag", "relative_intensity": null, "raman_active": true, "kinetic_energy": "O 78%, P 22%"}, {"frequency_cm-1": 463, "symmetry": "Au", "relative_intensity": 21, "raman_active": false, "kinetic_energy": "O 63%, P 33%"}, {"frequency_cm-1": 481, "symmetry": "Ag", "relative_intensity": null, "raman_active": true, "kinetic_energy": "O 69%, P 31%"}, {"frequency_cm-1": 483, "symmetry": "Au", "relative_intensity": 4, "raman_active": false, "kinetic_energy": "O 68%, P 28%"}, {"frequency_cm-1": 491, "symmetry": "Ag", "relative_intensity": null, "raman_active": true, "kinetic_energy": "O 68%, P 32%"}, {"frequency_cm-1": 495, "symmetry": "Ag", "relative_intensity": null, "raman_active": true, "kinetic_energy": "O 90%"}, {"frequency_cm-1": 511, "symmetry": "Ag", "relative_intensity": null, "raman_active": true, "kinetic_energy": "O 81%, P 19%"}, {"frequency_cm-1": 512, "symmetry": "Au", "relative_intensity": 11, "raman_active": false, "kinetic_energy": "O 82%, P 16%"}, {"frequency_cm-1": 521, "symmetry": "Ag", "relative_intensity": null, "raman_active": true, "kinetic_energy": "O 64%, P 36%"}, {"frequency_cm-1": 531, "symmetry": "Au", "relative_intensity": 7, "raman_active": false, "kinetic_energy": "O 72%, P 18%"}, {"frequency_cm-1": 550, "symmetry": "Au", "relative_intensity": 1, "raman_active": false, "kinetic_energy": "O 79%"}, {"frequency_cm-1": 566, "symmetry": "Au", "relative_intensity": 25, "raman_active": false, "kinetic_energy": "O 61%, P 28%"}, {"frequency_cm-1": 587, "symmetry": "Au", "relative_intensity": 17, "raman_active": false, "kinetic_energy": "O 78%, P 18%"}, {"frequency_cm-1": 589, "symmetry": "Ag", "relative_intensity": null, "raman_active": true, "kinetic_energy": "O 80%, P 20%"}, {"frequency_cm-1": 591, "symmetry": "Ag", "relative_intensity": null, "raman_active": true, "kinetic_energy": "O 84%, P 16%"}, {"frequency_cm-1": 621, "symmetry": "Au", "relative_intensity": 3, "raman_active": false, "kinetic_energy": "O 80%"}, {"frequency_cm-1": 674, "symmetry": "Ag", "relative_intensity": null, "raman_active": true, "kinetic_energy": "O 61%, P 39%"}, {"frequency_cm-1": 675, "symmetry": "Au", "relative_intensity": 3, "raman_active": false, "kinetic_energy": "O 60%, P 39%"}, {"frequency_cm-1": 744, "symmetry": "Au", "relative_intensity": 3, "raman_active": false, "kinetic_energy": "P 64%, O 36%"}, {"frequency_cm-1": 745, "symmetry": "Ag", "relative_intensity": null, "raman_active": true, "kinetic_energy": "P 64%, O 36%"}, {"frequency_cm-1": 766, "symmetry": "Au", "relative_intensity": 6, "raman_active": false, "kinetic_energy": "P 59%, O 41%"}, {"frequency_cm-1": 771, "symmetry": "Ag", "relative_intensity": null, "raman_active": true, "kinetic_energy": "P 56%, O 44%"}, {"frequency_cm-1": 924, "symmetry": "Au", "relative_intensity": 100, "raman_active": false, "kinetic_energy": "O 84%, P 16%", "motion": "stretches P–O"}, {"frequency_cm-1": 924, "symmetry": "Ag", "relative_intensity": null, "raman_active": true, "kinetic_energy": "O 84%, P 16%", "motion": "stretches P–O"}, {"frequency_cm-1": 989, "symmetry": "Ag", "relative_intensity": null, "raman_active": true, "kinetic_energy": "O 69%, P 31%", "motion": "stretches P–O"}, {"frequency_cm-1": 996, "symmetry": "Au", "relative_intensity": 95, "raman_active": false, "kinetic_energy": "O 70%, P 30%", "motion": "stretches P–O"}, {"frequency_cm-1": 1008, "symmetry": "Au", "relative_intensity": 94, "raman_active": false, "kinetic_energy": "O 70%, P 30%", "motion": "stretches P–O"}, {"frequency_cm-1": 1030, "symmetry": "Ag", "relative_intensity": null, "raman_active": true, "kinetic_energy": "O 65%, P 35%", "motion": "stretches P–O"}, {"frequency_cm-1": 1067, "symmetry": "Ag", "relative_intensity": null, "raman_active": true, "kinetic_energy": "O 91%", "motion": "stretches P–O"}, {"frequency_cm-1": 1073, "symmetry": "Au", "relative_intensity": 2, "raman_active": false, "kinetic_energy": "O 90%", "motion": "stretches P–O"}, {"frequency_cm-1": 1090, "symmetry": "Au", "relative_intensity": 6, "raman_active": false, "kinetic_energy": "O 89%", "motion": "stretches P–O"}, {"frequency_cm-1": 1093, "symmetry": "Ag", "relative_intensity": null, "raman_active": true, "kinetic_energy": "O 89%", "motion": "stretches P–O"}, {"frequency_cm-1": 1099, "symmetry": "Au", "relative_intensity": 25, "raman_active": false, "kinetic_energy": "O 66%, P 33%", "motion": "stretches P–O"}, {"frequency_cm-1": 1130, "symmetry": "Ag", "relative_intensity": null, "raman_active": true, "kinetic_energy": "O 69%, P 31%", "motion": "stretches P–O"}, {"frequency_cm-1": 1131, "symmetry": "Au", "relative_intensity": 91, "raman_active": false, "kinetic_energy": "O 57%, P 43%", "motion": "stretches P–O"}, {"frequency_cm-1": 1172, "symmetry": "Au", "relative_intensity": 13, "raman_active": false, "kinetic_energy": "O 58%, P 42%", "motion": "stretches P–O"}, {"frequency_cm-1": 1193, "symmetry": "Au", "relative_intensity": 76, "raman_active": false, "kinetic_energy": "O 60%, P 40%", "motion": "stretches P–O"}, {"frequency_cm-1": 1200, "symmetry": "Ag", "relative_intensity": null, "raman_active": true, "kinetic_energy": "O 58%, P 42%", "motion": "stretches P–O"}, {"frequency_cm-1": 1213, "symmetry": "Ag", "relative_intensity": null, "raman_active": true, "kinetic_energy": "O 58%, P 42%", "motion": "stretches P–O"}, {"frequency_cm-1": 1240, "symmetry": "Ag", "relative_intensity": null, "raman_active": true, "kinetic_energy": "O 57%, P 43%", "motion": "stretches P–O"}]}, "ground_state": {"method": "r²SCAN", "program": "dft", "energy_above_hull_meV_per_atom": 0, "magnetic_order": "ferromagnetic", "kind_of_order_is_decided_in_this_method": false}, "notes_on_the_results": {"notes": ["The second strongest line, at 996 cm⁻¹, is 95% as strong as the strongest, so a small error could make them change places.", "The Born charges, as means over directions and each element's atoms, are 2.88 for Pd, 4.14 for P and −1.70 for O. A line's dipole needn't follow from the mean Born charges, since their principal values run from 1.80 to 3.86 for Pd, from 2.58 to 5.62 for P and from −4.39 to −0.55 for O.", "The remaining notes are on the crystal's structure and ground state.", "The magnetic order is undecided, since the lowest states are too close to rank with confidence.", "Without a U, the gap in r²SCAN of a compound with moments on an open d shell can be several times too narrow."]}, "run_times": {"this_property": ["r²SCAN finite-difference Γ-point phonons with their ground state (26 atoms, 72 k-points, spin-polarised): 42 min on 16 vCPUs (Intel Xeon).", "r²SCAN single point with Berry-phase polarisation, 79 runs (26 atoms, 192 k-points, spin-polarised): 33 s to 2.5 min each on 16 vCPUs, summing to 99 min.", "HSE06 single point (26 atoms, 30 k-points, spin-polarised): 1.7 min on 16 vCPUs (Intel Xeon).", "HSE06 DFPT permittivity and Born charges with their ground state (26 atoms, 30 k-points, further k-points of its own for the field's response, spin-polarised): 12 min on 32 vCPUs (Intel Xeon).", "Together these used 45 vCPU-hours."]}}